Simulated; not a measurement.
{"formula": "CaPtIn6", "space_group": "P4/mmm", "property": "relaxed structure and formation energy", "method": {"name": "r²SCAN", "program": "dft", "known_error": "On alloys and other crystals with few anions or none in our tests, it missed measured formation enthalpies by 0.05 eV per atom and volumes by 1.5% on average. Its competing phases and elements may have used any of our builds. Put on one zero, their energies agreed within 0.13 meV per atom in nine of ten, but about one magnetic run in fifty ended in another state."}, "notes": ["A learned potential took the relaxation's first steps, and DFT finished it. No distortion of lower symmetry was looked for, except any that an order of spins or orbitals brings, so the crystal may be unstable against one.", "The values with spin–orbit coupling rest on a further run, with no atom moved. All the others leave it out.", "The hull is built from a list of measured and predicted phases of these elements, in the same method. Most of those were relaxed by a learned potential and then loosely by DFT, which in a few left the potential's cell as it was.", "In our tests the cohesive energies of 22 transition metals missed by 0.4 eV per atom on average, and a compound carries its elements' errors in proportion.", "The states at the Fermi level are averaged over about 0.1 eV.", "A label such as In1 counts that element's sites, in the structure's order.", "The formation energy is relative to fcc Ca, fcc Pt and tetragonal In.", "Our list of phases has no other structure of this formula, so none was compared."], "values": {"formation_energy_eV_per_atom": -0.417, "energy_above_hull_meV_per_atom": 38, "cohesive_energy_eV_per_atom": 3.19, "band_gap_eV": 0.0, "states_at_fermi_level_per_eV_per_atom": 0.31, "unenhanced_sommerfeld_coefficient_mJ_per_K2_per_mol_of_atoms": 0.72, "density_g_per_cm3": 7.58, "volume_Å3_per_atom": 25.3, "magnetic_order": "none", "formation_energy_with_spin_orbit_eV_per_atom": -0.414, "band_gap_with_spin_orbit_eV": 0.0, "states_at_fermi_level_with_spin_orbit_per_eV_per_atom": 0.29, "dimensions_of_bonding": 3, "is_polar": false, "nearest_neighbours_Å": {"In–In": 2.75, "Pt–In": 2.78, "Ca–In": 3.51}, "neighbours": {"Ca": "16 In (8 at 3.51 and 8 at 3.98 Å)", "Pt": "8 In at 2.78 Å [cube]", "In1": "5 In (1 at 2.75 and 4 at 2.96 Å) and 4 Ca at 3.51 Å", "In2": "2 Pt at 2.78 Å, 7 In (2 at 2.96, 1 at 3.17 and 4 at 3.23 Å) and 2 Ca at 3.98 Å"}, "lowest_mixture_of_other_formulas": [{"formula": "PtIn4", "space_group": "R-3m", "share_of_atoms": 0.625, "formation_energy_eV_per_atom": -0.373, "structure_is_from": "our own calculations"}, {"formula": "CaIn2", "space_group": "P6_3/mmc", "share_of_atoms": 0.375, "formation_energy_eV_per_atom": -0.594, "structure_is_from": "the Materials Project"}], "energy_above_that_mixture_meV_per_atom": 38}, "structure": {"cell": {"a": 4.572, "c": 9.682}, "sites": [["Ca", "1a", 0, 0, 0], ["Pt", "1b", 0, 0, 0.5], ["In", "2h", 0.5, 0.5, 0.1422], ["In", "4i", 0, 0.5, 0.3363]], "relaxed_in": "r²SCAN", "before_relaxation": {"source": "a calculated one from the Open Quantum Materials Database", "space_group": "P4/mmm", "cell": {"a": 4.619, "c": 9.616}, "sites": [["Ca", "1a", 0, 0, 0], ["Pt", "1b", 0, 0, 0.5], ["In", "2h", 0.5, 0.5, 0.1423], ["In", "4i", 0, 0.5, 0.3359]]}}, "notes_on_the_results": {"notes": ["No moments survive from a start with parallel spins."]}, "run_times": {"relaxation_and_ground_state": ["The learned potential PET-MAD, first guess at the structure, which DFT may not use (8 atoms): 8 s on 4 vCPUs (AMD EPYC).", "r²SCAN single point, 4 runs (8 atoms): from 11 s (192 k-points, light settings) to 20 s (432 k-points) on 4 vCPUs (AMD EPYC), summing to 56 s.", "r²SCAN relaxation (8 atoms, 192 k-points, 4 steps): 17 s on 4 vCPUs (AMD EPYC).", "r²SCAN relaxation (8 atoms, 432 k-points, 5 steps): 12 s on 16 vCPUs (AMD EPYC).", "r²SCAN single point with band energies (8 atoms, 216 k-points, bands at 121 k-points): 14 s on 16 vCPUs (AMD EPYC).", "r²SCAN single point with density of states (8 atoms, 147 k-points, 1,176-point k-mesh for the density of states): 19 s on 4 vCPUs (AMD EPYC).", "r²SCAN+SOC single point with density of states (8 atoms, 147 k-points, 1,176-point k-mesh for the density of states): 26 s on 16 vCPUs (AMD EPYC).", "Together these used 21 vCPU-minutes."]}}